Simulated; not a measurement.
{"what": "The passage of one B atom through monolayer h-BN with a single B vacancy whose 3 rim atoms are replaced by O.", "series": ["Non-metal atoms through monolayer h-BN with a single B vacancy whose 3 rim atoms are replaced by O (the atom changes)", "B atoms through openings in monolayer h-BN (the opening changes)"], "method": "Plane-wave PAW DFT in VASP 6.6.1, with Gaussian smearing of 0.01 eV, and a correction of the energy for the cell's dipole. Structures, and every value that names no other method, are from r²SCAN+rVV10 on Γ alone, at its own lattice constant. Structures, paths and vibrations are on quicker settings (450 eV, coarser grids and softer datasets), and the values under energies are single points at 500 eV. At each minimum and top the next lower total moment was tried too. So was the next higher, if the free guest and the empty sheet have that much, if moments were opposed, or if the gap for turning a spin was under 1.2 eV. Where a low-lying state had two or more unpaired electrons on separate atoms, one start with those opposed was tried as well. The values of HSE06+D3(BJ), rev-vdW-DF2, RPBE+D3(0) are single points at those structures, from r²SCAN+rVV10's lowest spin state and any of another total within 0.4 eV, and not their own minima or saddles. D3 is added by the library dftd3, with no three-body term. The periodic cell is neutral, with one guest, and the sheet free-standing, with no substrate or field. Spin is collinear, with no spin–orbit coupling. Energies are static, with no zero-point or thermal terms, except where they say so.", "search": "The learned potential PET-MAD-S 1.6 proposed the structures: it dropped the atom on up to ten spots of each face (or of one, where they're alike) and put it at 16 random places in the sheet, all within 2.3 Å of the defect's middle, and relaxed 6 ways through, of which 1 had its minima relaxed in DFT. The minima and tops given here were then relaxed in r²SCAN+rVV10, with every atom free and the cell fixed, by our own optimiser. A hop's images were roughly relaxed across it, each with a spring to its proposed place, and its saddle was then converged with no spring. A saddle's order was tested only in the guest's own vibrations. The atom was also dropped into the widest channel in r²SCAN+rVV10 itself, and straight over the potential's best landing if that lay within the sheet and no other drop had reached it. The path is the lowest over all those hops, which may be joined through copies by symmetry. Hops that looked far lower than the highest weren't climbed. No path was tried on which the atom stays behind in place of one of the sheet's, or carries one away, so a lower route may exist.", "lab_check": "This kind missed its only measured barrier: r²SCAN+rVV10 gives 4.2 eV for H through flat graphene, four times the 1.0 eV that one lab infers for it (Sun et al., arXiv:1912.09220), perhaps of another process. H's binding to graphene is within 3% of a value inferred from its lifetime on graphite, and Si's bond in graphene's vacancy within 4% of its imaged length. Six of seven observed sites or moments are right. The exception is H on h-BN, which is seen on B in a thin film, and here rests unbonded. Nothing is checked for the chalcogenides, or for a barrier at a defect.", "known_errors": "The search can miss a lower path or minimum. Two random cases that were searched again, harder and from another seed, gave the same within 1 meV, which is too few to say how often. The cell's size is still untested for atoms. The other functionals are at the main one's lattice constant, so part of their spread is strain. In graphene and h-BN, RPBE gains about 0.8 eV for each Å by which the sheet's bonds lengthen in all, which can be most of a low barrier, and rev-vdW-DF2 a third of that. ", "definitions": "A minimum counts if the guest has pulled none of the sheet's atoms from its place and lies within 3.1 Å of the defect's axis, or else only where no other was found. A landing is the lowest such one that an atom dropped from that side relaxed into, which can lie within the sheet, or any lower one on the paths at over 0.5 Å from the middle on that side, if the way from there has the same top. A barrier is the path's top over that landing, so it leaves out the energy to get away again afterwards. The binding energy is the free atom's and the empty sheet's, less that of the deepest minimum that counts, which needn't lie on the path. A height is over the sheet's middle plane, as that lies about the atom. ", "empty_sheet": {"cell": "O3B35N33", "lattice_constant_A": 2.498, "faces_are_alike": true, "widest_straight_channel_radius_to_the_nuclei_A": 1.54, "buckling_A": 0.01, "cell_moment_muB": 0, "gap_between_the_cells_levels_at_Γ_eV": {"r²SCAN+rVV10": 5.28, "HSE06+D3(BJ)": 5.75}, "about": "It was relaxed from the lowest form that an earlier search, in our DFT code, had found from starts near the plain cut. One whose atoms have hopped to other sites could be lower.", "largest_move_as_the_opening_relaxed_A": 0.1}, "free_atom_moment_muB": {"r²SCAN+rVV10": 1.0, "HSE06+D3(BJ)": 1.0, "rev-vdW-DF2": 1.0, "RPBE+D3(0)": 1.0}, "outcome": "There is no barrier to give, as no path gave a reliable top. The guest is one of the sheet's own elements, so it can fill an empty site, or change places with one of the sheet's atoms. Only its own passage was searched, and such an exchange may be far easier, so no rate is given.", "energies": {"binding_energy_eV": {"r²SCAN+rVV10": 2.34, "HSE06+D3(BJ)": 2.25, "rev-vdW-DF2": 2.35, "RPBE+D3(0)": 2.35}, "deepest_minimum_over_an_adatom_on_the_perfect_sheet_eV": {"r²SCAN+rVV10": -1.7, "HSE06+D3(BJ)": -1.66, "rev-vdW-DF2": -1.69, "RPBE+D3(0)": -1.79}}, "agreement": {"binding_energy": "The 4 functionals span 0.10 eV (4% of r²SCAN+rVV10's value), and agree on the sign."}, "landing_from_above": {"height_A": 1.12, "nearest_neighbours_A": {"O": [1.32], "B": [1.65]}, "moment_in_the_guest's_paw_sphere_muB": 0.29, "guest_bader_charge_e": 0.72, "largest_move_of_a_sheet_atom_A": 2.16, "sheet_bonds_opened": ["B–O from 1.37 to 2.74 Å"], "cell_moment_muB": {"r²SCAN+rVV10": 1.0, "HSE06+D3(BJ)": 1.0, "rev-vdW-DF2": 1.0, "RPBE+D3(0)": 1.0}, "gap_between_the_cells_levels_at_Γ_eV": {"r²SCAN+rVV10": 1.94, "HSE06+D3(BJ)": 2.51}}, "structures": {"about": "Cartesian positions in Å, from r²SCAN+rVV10, of the guest and then of 24 of the sheet's atoms about its way.", "cell": [[14.99, 0.0, 0.0], [-7.495, 12.982, 0.0], [0.0, 0.0, 14.0]], "empty": ["O 1.33 -0.77 0.00", "B -1.22 2.17 0.00", "O 0.00 1.54 0.00", "B -2.50 4.33 0.00", "N -1.25 3.61 0.00", "B 1.27 -2.14 0.00", "N 2.50 -2.89 0.00", "B 2.49 -0.03 0.00", "N 3.75 -0.72 0.00", "B 1.22 2.17 0.00", "N 2.46 1.42 0.00", "B 0.00 4.33 0.00", "N 1.25 3.61 0.00", "B 3.72 2.15 0.00", "B 2.50 4.33 0.00", "N 3.74 3.60 0.00", "N -3.75 -0.72 0.00", "N -2.50 -2.89 0.00", "B -2.49 -0.03 0.00", "O -1.33 -0.77 0.00", "B -3.72 2.15 0.00", "N -2.46 1.42 0.00", "B -1.27 -2.14 0.00", "N 0.00 -2.84 0.00"], "landing_from_above": ["B 0.40 1.49 1.65", "O 1.37 -0.74 0.10", "B -1.49 2.21 0.83", "O -0.87 1.64 1.98", "B -2.49 4.32 0.17", "N -1.27 3.59 0.47", "B 1.29 -2.12 0.05", "N 2.52 -2.88 -0.04", "B 2.55 -0.02 -0.03", "N 3.79 -0.73 -0.17", "B 1.39 2.14 0.51", "N 2.54 1.42 0.00", "B 0.02 4.29 0.36", "N 1.29 3.59 0.34", "B 3.77 2.15 -0.15", "B 2.52 4.32 0.09", "N 3.77 3.60 -0.08", "N -3.76 -0.73 -0.06", "N -2.49 -2.88 0.02", "B -2.52 -0.03 0.15", "O -1.34 -0.74 0.23", "B -3.75 2.15 -0.02", "N -2.53 1.42 0.23", "B -1.26 -2.12 0.11", "N 0.01 -2.81 0.08"]}, "run_times": ["r²SCAN+rVV10 relaxations of the perfect sheet's unit in VASP, at eight lattice constants (2 atoms): 412 s on 8 vCPUs (AMD EPYC).", "r²SCAN+rVV10 relaxation in VASP, with any trials of other spin states, 7 runs (71 to 72 atoms): 253 to 18,584 s each on 16 vCPUs (AMD EPYC, Intel Xeon).", "a search for resting places and paths, by the learned potential PET-MAD-S 1.6 (72 atoms): 492 s on 8 vCPUs (AMD EPYC).", "r²SCAN+rVV10 relaxation of one image across its path, in VASP, 55 runs (72 atoms): 532 to 8,555 s each on 16 vCPUs (AMD EPYC, Intel Xeon).", "r²SCAN+rVV10 search for the lowest crossing of two spin states, in VASP, 2 runs (72 atoms): 5,233 to 6,463 s each on 16 vCPUs (AMD EPYC, Intel Xeon).", "r²SCAN+rVV10 search for a saddle in VASP, with the guest's vibrations and any trials of other spin states there, 3 runs (72 atoms): 7,788 to 13,843 s each on 16 vCPUs (AMD EPYC, Intel Xeon).", "r²SCAN+rVV10 search for a saddle in VASP, which didn't settle, 2 runs (72 atoms): 4,047 to 7,654 s each on 16 vCPUs (AMD EPYC).", "single points in VASP, with any trials of other spin states, by r²SCAN+rVV10, rev-vdW-DF2, RPBE+D3(0), 3 runs (71 to 72 atoms): 409 to 3,308 s each on 16 vCPUs (AMD EPYC, Intel Xeon).", "single points in VASP, with any trials of other spin states, by r²SCAN+rVV10, HSE06+D3(BJ), 3 runs (71 to 72 atoms): 275 to 2,098 s each on 32 vCPUs (AMD EPYC, Intel Xeon).", "single points in VASP, with any trials of other spin states, by r²SCAN+rVV10 (71 atoms): 201 s on 16 vCPUs (AMD EPYC).", "the guest's vibrations by finite differences, in r²SCAN+rVV10, in VASP (72 atoms): 1,198 s on 16 vCPUs (AMD EPYC).", "single points in VASP, with any trials of other spin states, by r²SCAN+rVV10, rev-vdW-DF2, RPBE+D3(0) (1 atoms): 561 s on 8 vCPUs (AMD EPYC).", "single points in VASP, with any trials of other spin states, by r²SCAN+rVV10, HSE06+D3(BJ) (1 atoms): 207 s on 8 vCPUs (AMD EPYC).", "single points in VASP, with any trials of other spin states, by r²SCAN+rVV10 (1 atoms): 112 s on 8 vCPUs (AMD EPYC)."]}